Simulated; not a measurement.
{"formula": "RbSc(SeO3)(SeO4)", "space_group": "R-3m", "property": "refractive index and optical absorption", "method": {"name": "r²SCAN by independent particles, moved to HSE06's gap, without excitons, local fields, phonons or spin–orbit coupling", "program": "dft", "known_error": "In our tests on 54 crystals with direct gaps over 1.2 eV, it missed the refractive index measured below the gap by 3% on average, while Abbe numbers were about a quarter too high, and absorption near the edge was often only half the measured."}, "notes": ["The remaining notes are on the crystal's structure and ground state.", "The gap in r²SCAN is typically 20 to 30% too narrow, by our tests."], "values": {"refractive_index_at_long_wavelengths": 1.71, "electronic_permittivity": 2.92, "refractive_index_at_589_nm": 1.73, "refractive_index_at_589_nm_by_polarisation": {"across c": 1.76, "along c": 1.67}, "birefringence_at_long_wavelengths": 0.082, "birefringence_at_589_nm": 0.089, "abbe_number": 43, "onset_of_direct_absorption_at_1_per_μm_eV": 5.75, "onset_above_band_gap_eV": 0.2, "onset_of_direct_absorption_at_10_per_μm_eV": 6.43, "direct_absorption_at_589_nm_per_μm": 0, "efficiency_of_an_ideal_solar_cell_0.5_μm_thick_by_direct_absorption_percent": 0.0}, "structure": {"cell": {"a": 5.587, "c": 40.783}, "sites": [["Rb", "3a", 0, 0, 0], ["Rb", "3b", 0, 0, 0.5], ["Sc", "6c", 0, 0, 0.0972], ["Se", "6c", 0, 0, 0.228], ["Se", "6c", 0, 0, 0.3833], ["O", "6c", 0, 0, 0.3438], ["O", "18h", 0.156, 0.844, 0.7912], ["O", "18h", 0.1597, 0.8403, 0.6024]], "relaxed_in": "r²SCAN", "starting_structure": "a guess, made by putting other elements into another crystal's structure, and relaxing or resizing it with learned potentials"}, "ground_state": {"method": "r²SCAN", "program": "dft", "energy_above_hull_meV_per_atom": 0, "magnetic_order": "none"}, "notes_on_the_results": {"notes": ["Every transition is moved up by 1.16 eV, which makes the least direct gap 5.75 eV, as in HSE06. The band gap in HSE06 is 5.55 eV, and without phonons nothing is absorbed between the two.", "The transition across r²SCAN's least direct gap, at Γ, is forbidden or nearly so: its Kane energy 2|p|²/m is under 0.01 eV. The first transition at that point whose mean Kane energy is 1 eV or more lies 0.83 eV higher.", "The polarisations' onsets lie close together: their spread, from where one reaches 1 per μm to where all do, is 0.06 eV.", "Up to 13 eV, the mean ε₂, smoothed by 0.1 eV, has 6 peaks, of which the lowest in energy and the most prominent are 1.9 at 6.7 eV, 4.5 at 7.8 eV, 2.5 at 11.2 eV and 3.7 at 12.5 eV.", "The onsets share the error of HSE06's gap. In our tests on crystals other than halides to which it gave 4 to 6 eV, HSE06 missed 14 measured band gaps by 0.4 eV on average, nearly always too narrow, and 28 edges of absorption by as much, either way."]}, "run_times": {"this_property": ["HSE06 single point with band energies (22 atoms, 16 k-points, bands at 5 k-points): 42 s on 16 vCPUs (Intel Xeon).", "r²SCAN single point with independent-particle optics (22 atoms, 50 k-points, 179 bands, k·p interpolation between the k-points): 91 s on 4 vCPUs (Intel Xeon).", "r²SCAN single point with independent-particle optics (22 atoms, 50 k-points, 1 k-point for the optics, 56 empty bands): 31 s on 4 vCPUs (Intel Xeon).", "Together these used 19 vCPU-minutes."]}}